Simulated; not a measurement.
{"formula": "Cr6RuIr5", "space_group": "Immm", "property": "plasma frequency and Fermi velocity", "method": {"name": "r²SCAN", "program": "The DFT code and BoltzTraP2 26.3.1", "known_error": "In our tests on 28 metals, its plasma frequencies missed the measured ones by 13% in the median and were mostly too high, most of all in the magnets Fe and FeSn, at 1.7 and 2.6 times the measured."}, "notes": ["The sums over the Fermi surface are at 300 K, without spin–orbit coupling. The plasma frequency is Drude's, unscreened. All electrons are taken to have one mean free path λ, which isn't calculated. Correlations that make electrons heavier are left out.", "These are the figures of the magnetic order that is given, and can change much with that order.", "The remaining notes are on the crystal's structure and ground state.", "r²SCAN puts the magnetic metals Cr, Fe and Co too low in energy beside many of their compounds, so one that has been made can seem unstable, most of all where that element is among its competing phases.", "r²SCAN can give a metal moments that are too large, or that the real one lacks, and can choose the wrong order.", "r²SCAN's large moments on Cr made several metals' volumes over 5% too large in our tests."], "caution": "Some of these results are doubtful; see the notes after them.", "values": {"plasma_frequency_eV": 4.48, "rms_fermi_velocity_1e5_m_per_s": 2.81, "resistivity_times_mean_free_path_1e-16_ohm_m2": 7.88, "lowest_plasma_frequency_eV": 4.13, "highest_plasma_frequency_eV": 4.84, "resistivity_times_mean_free_path_along_best_axis_1e-16_ohm_m2": 6.84, "resistivity_times_mean_free_path_along_worst_axis_1e-16_ohm_m2": 9.19}, "structure": {"cell": {"a": 3.826, "b": 7.418, "c": 11.484}, "sites": [["Cr", "4g", 0, 0.2497, 0], ["Cr", "8l", 0, 0.2499, 0.3331], ["Ru", "2b", 0, 0.5, 0.5], ["Ir", "2c", 0.5, 0.5, 0], ["Ir", "4i", 0, 0, 0.1652], ["Ir", "4j", 0.5, 0, 0.3328]], "relaxed_in": "r²SCAN", "starting_structure": "a calculated one from the Alexandria database"}, "ground_state": {"method": "r²SCAN", "program": "dft", "energy_above_hull_meV_per_atom": 40, "magnetic_order": "antiferromagnetic"}, "notes_on_the_results": {"notes": ["The plasma frequency is 4.84 eV along a, 4.44 along b and 4.13 along c, with a root mean square of 4.48. On their own k-mesh, these sums have 1.32 states per eV and atom at the Fermi level.", "The resistivity times λ is 6.84 × 10⁻¹⁶ Ω m² along a, 7.97 along b and 9.19 along c, with a harmonic mean of 7.88.", "These figures aren't quite converged: between the two densest k-meshes that were used, the lowest, the middle and the highest plasma frequency differ by 0.16, 0.16 and 0.11 eV, and their root mean square by 3%.", "A check of the slopes at some points suggests that the interpolation makes the plasma frequency about 4% too low."]}, "run_times": {"this_property": ["r²SCAN single point with band energies, 107 runs (24 atoms, 270 k-points, spin-polarised): from 58 s (bands at 160 k-points) to 7.5 min (bands at 253 k-points) on 16 vCPUs, summing to 5.3 h.", "BoltzTraP2, band interpolation and Boltzmann transport, 5 runs (24 atoms): from 7 s (44 bands, 50 irreducible k-points) to 43 s (48 bands, 1,998 irreducible k-points) on 4 vCPUs (AMD EPYC), summing to 87 s.", "BoltzTraP2, band interpolation and Boltzmann transport, 2 runs (24 atoms, 48 bands): 2.1 min (5,304 irreducible k-points) and 14 min (14,688 irreducible k-points) on 32 vCPUs (AMD EPYC).", "Together these used 93 vCPU-hours."]}}